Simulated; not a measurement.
{"formula": "Cu3PS4", "space_group": "Pmn2_1", "property": "Raman spectrum", "method": {"name": "harmonic modes at Γ, from force constants, Born charges and Raman tensors by perturbation theory in r²SCAN, with Placzek's formula for a powder's areas at 532 nm and 300 K, off resonance", "program": "The DFT code, with our own scripts for the modes, their symmetries and their areas", "known_error": "In our tests on 40 insulators, half of 110 measured Raman lines were met within 1.4%, and nine in ten within 7%; the line of largest area was the one that is measured strongest in 8 of 10 crystals (whose spectra we took from memory), and no efficiency was set against a measured one."}, "notes": ["Strongest means of largest area. Widths aren't calculated, and a narrow line may stand taller.", "Only a few kinds of bond are examined in naming a mode's motion, so it may also stretch others.", "The remaining notes are on the crystal's structure and ground state.", "r²SCAN puts Cu's and Ag's filled d levels too high, so such a compound's gap is typically 0.6 to 1.1 eV too narrow, and can close."], "caution": "Some of these results are doubtful; see the notes after them.", "values": {"lines_allowed_by_symmetry": 45, "strongest_line_cm-1": 370, "strongest_line_percent_of_area": 48, "strongest_line_efficiency_1e-9_per_cm_per_sr": 14000, "total_efficiency_1e-9_per_cm_per_sr": 29000, "lines": [{"frequency_cm-1": 68, "symmetry": "A2", "area_percent_of_strongest": "<1", "kinetic_energy_and_motion": "Cu 79%, S 20%"}, {"frequency_cm-1": 75, "symmetry": "A2", "area_percent_of_strongest": "<1", "kinetic_energy_and_motion": "Cu 76%, S 20%"}, {"frequency_cm-1": 78, "symmetry": "A1", "area_percent_of_strongest": "<1", "kinetic_energy_and_motion": "Cu 79%, S 20%"}, {"frequency_cm-1": 79, "symmetry": "B1", "area_percent_of_strongest": "<1", "kinetic_energy_and_motion": "Cu 86%"}, {"frequency_cm-1": 85, "symmetry": "B2", "area_percent_of_strongest": "<1", "kinetic_energy_and_motion": "Cu 86%"}, {"frequency_cm-1": 87, "symmetry": "A1", "area_percent_of_strongest": 3, "kinetic_energy_and_motion": "Cu 83%, S 16%"}, {"frequency_cm-1": 91, "symmetry": "A2", "area_percent_of_strongest": "<1", "kinetic_energy_and_motion": "Cu 87%"}, {"frequency_cm-1": 91, "symmetry": "B1", "area_percent_of_strongest": "<1", "kinetic_energy_and_motion": "Cu 86%"}, {"frequency_cm-1": 110, "symmetry": "B2", "area_percent_of_strongest": "<1", "kinetic_energy_and_motion": "Cu 79%, S 16%"}, {"frequency_cm-1": 112, "symmetry": "B2", "area_percent_of_strongest": "<1", "kinetic_energy_and_motion": "Cu 82%"}, {"frequency_cm-1": 112, "symmetry": "A2", "area_percent_of_strongest": 2, "kinetic_energy_and_motion": "Cu 87%"}, {"frequency_cm-1": 119, "symmetry": "A1", "area_percent_of_strongest": 3, "kinetic_energy_and_motion": "Cu 87%"}, {"frequency_cm-1": 123, "symmetry": "B1", "area_percent_of_strongest": 1, "kinetic_energy_and_motion": "Cu 88%"}, {"frequency_cm-1": 124, "symmetry": "A1", "area_percent_of_strongest": "<1", "kinetic_energy_and_motion": "Cu 88%"}, {"frequency_cm-1": 135, "symmetry": "B2", "area_percent_of_strongest": "<1", "kinetic_energy_and_motion": "Cu 99%"}, {"frequency_cm-1": 167, "symmetry": "B1", "area_percent_of_strongest": "<1", "kinetic_energy_and_motion": "Cu 46%, S 37%, P 16%"}, {"frequency_cm-1": 173, "symmetry": "A2", "area_percent_of_strongest": "<1", "kinetic_energy_and_motion": "S 52%, P 26%, Cu 23%"}, {"frequency_cm-1": 180, "symmetry": "B2", "area_percent_of_strongest": "<1", "kinetic_energy_and_motion": "Cu 42%, S 40%, P 18%"}, {"frequency_cm-1": 194, "symmetry": "A1", "area_percent_of_strongest": "<1", "kinetic_energy_and_motion": "S 46%, Cu 29%, P 24%"}, {"frequency_cm-1": 205, "symmetry": "A1", "area_percent_of_strongest": "<1", "kinetic_energy_and_motion": "Cu 43%, S 38%, P 20%"}, {"frequency_cm-1": 219, "symmetry": "B2", "area_percent_of_strongest": "<1", "kinetic_energy_and_motion": "S 49%, P 25%, Cu 25%"}, {"frequency_cm-1": 246, "symmetry": "A2", "area_percent_of_strongest": 5, "kinetic_energy_and_motion": "S 79%, Cu 21%"}, {"frequency_cm-1": 249, "symmetry": "A1", "area_percent_of_strongest": 7, "kinetic_energy_and_motion": "S 83%, Cu 16%"}, {"frequency_cm-1": 257, "symmetry": "A2", "area_percent_of_strongest": 2, "kinetic_energy_and_motion": "S 91%"}, {"frequency_cm-1": 259, "symmetry": "B1", "area_percent_of_strongest": "<1", "kinetic_energy_and_motion": "S 86%"}, {"frequency_cm-1": 266, "symmetry": "B2", "area_percent_of_strongest": "<1", "kinetic_energy_and_motion": "S 86%"}, {"frequency_cm-1": 284, "symmetry": "B1", "area_percent_of_strongest": 3, "kinetic_energy_and_motion": "S 89%"}, {"frequency_cm-1": 291, "symmetry": "B1", "area_percent_of_strongest": 5, "kinetic_energy_and_motion": "S 93%"}, {"frequency_cm-1": 291, "symmetry": "A1", "area_percent_of_strongest": 14, "kinetic_energy_and_motion": "S 96%"}, {"frequency_cm-1": 292, "symmetry": "B2", "area_percent_of_strongest": 3, "kinetic_energy_and_motion": "S 88%"}, {"frequency_cm-1": 294, "symmetry": "B2", "area_percent_of_strongest": 5, "kinetic_energy_and_motion": "S 87%"}, {"frequency_cm-1": 298, "symmetry": "A2", "area_percent_of_strongest": 6, "kinetic_energy_and_motion": "S 86%"}, {"frequency_cm-1": 304, "symmetry": "A1", "area_percent_of_strongest": 15, "kinetic_energy_and_motion": "S 86%"}, {"frequency_cm-1": 314, "symmetry": "A1", "area_percent_of_strongest": 16, "kinetic_energy_and_motion": "S 85%"}, {"frequency_cm-1": 323, "symmetry": "A2", "area_percent_of_strongest": 9, "kinetic_energy_and_motion": "S 91%"}, {"frequency_cm-1": 324, "symmetry": "B1", "area_percent_of_strongest": 7, "kinetic_energy_and_motion": "S 86%"}, {"frequency_cm-1": 326, "symmetry": "B2", "area_percent_of_strongest": "<1", "kinetic_energy_and_motion": "S 96%"}, {"frequency_cm-1": 368, "symmetry": "B2", "area_percent_of_strongest": "<1", "kinetic_energy_and_motion": "S 100%"}, {"frequency_cm-1": 370, "symmetry": "A1", "area_percent_of_strongest": 100, "kinetic_energy_and_motion": "S 100%"}, {"frequency_cm-1": 452, "symmetry": "B1", "area_percent_of_strongest": "<1", "kinetic_energy_and_motion": "P 62%, S 38%; stretches P–S"}, {"frequency_cm-1": 466, "symmetry": "A2", "area_percent_of_strongest": "<1", "kinetic_energy_and_motion": "P 62%, S 38%; stretches P–S"}, {"frequency_cm-1": 467, "symmetry": "A1", "area_percent_of_strongest": "<1", "kinetic_energy_and_motion": "P 59%, S 41%; stretches P–S"}, {"frequency_cm-1": 469, "symmetry": "A1", "area_percent_of_strongest": "<1", "kinetic_energy_and_motion": "P 60%, S 40%; stretches P–S"}, {"frequency_cm-1": 482, "symmetry": "B2", "area_percent_of_strongest": "<1", "kinetic_energy_and_motion": "P 62%, S 38%; stretches P–S"}, {"frequency_cm-1": 496, "symmetry": "B2", "area_percent_of_strongest": "<1", "kinetic_energy_and_motion": "P 65%, S 35%; stretches P–S"}], "optical_modes_by_where_symmetry_allows_them": {"Raman": "10A2", "Raman and infrared": "13A1 + 9B1 + 13B2"}, "mean_electronic_permittivity": 8.65}, "structure": {"cell": {"a": 7.22, "b": 6.291, "c": 6.038}, "sites": [["Cu", "2a", 0, 0.1514, 0], ["Cu", "4b", 0.2471, 0.3248, 0.4924], ["P", "2a", 0, 0.8256, 0.5027], ["S", "2a", 0, 0.1355, 0.6231], ["S", "2a", 0, 0.8213, 0.158], ["S", "4b", 0.2372, 0.668, 0.6183]], "relaxed_in": "r²SCAN", "starting_structure": "a measured one from the Crystallography Open Database"}, "ground_state": {"method": "r²SCAN", "program": "dft", "energy_above_hull_meV_per_atom": 0, "magnetic_order": "none"}, "notes_on_the_results": {"notes": ["In the vibration at 370 cm⁻¹, with the largest move of an atom taken as 0.1 Å, the first-order changes of length include +0.09 to +0.10 Å for P–S (2.08 to 2.10 Å long) and −0.05 to −0.02 Å for Cu–S (2.26 to 2.32 Å long, and changing most at 2.28).", "With a least direct gap of only 1.45 eV in r²SCAN, the Raman strengths are rough, and in our test a gap of 1.2 eV gave ZnO the wrong strongest line. They grow fast as a gap narrows, so any error in the gap shows in them, and a laser of 2.33 eV that is near the real gap, or above it, gives other strengths, by resonance.", "Polar modes are given at their transverse frequencies, with only the Raman area that is scattered within about 15 cm⁻¹ of those. Their longitudinal and oblique waves scatter at other frequencies, up to 505 cm⁻¹, and are left out of the lines, the total and the shares.", "A separate calculation of its harmonic spectrum, by frozen waves, found no imaginary mode at its own wavevectors."]}, "run_times": {"this_property": ["r²SCAN DFPT Γ-point phonons, permittivity and Born charges with their ground state (16 atoms, 96 k-points, further k-points of its own for the field's response): 80 s on 16 vCPUs (AMD EPYC).", "r²SCAN DFPT Raman tensors and χ⁽²⁾ with their ground state (16 atoms, 4×4×4 k-mesh, 294-point k-mesh for the density and further k-points of its own for the field's response): 5.2 min on 16 vCPUs (AMD EPYC).", "Together these used 1.7 vCPU-hours."]}}